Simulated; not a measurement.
{"formula": "Zr3TiAl8", "space_group": "R3m", "property": "optical response and colour of a metal", "method": {"name": "r²SCAN", "program": "dft", "known_error": "In our tests on 21 metals, its reflectance near 633 nm missed the measured one by 4 percentage points in the median, but by 19 to 28 in copper, TiN and AuAl₂, and in an earlier test by 38 in VN."}, "notes": ["The spectrum is that of independent particles, without local fields or spin–orbit coupling. The free electrons' damping isn't calculated, but taken as 0.1 eV. The transitions between bands are smeared by 0.1 eV, and their lifetimes, which would smooth peaks and dips, are left out.", "A reflectance is a flat surface's at normal incidence, and the colour is that of its mirror reflection in daylight. They and ε are means over polarisations. The film is free-standing and has that mean ε, and the sunlight is AM1.5G. The sphere is far smaller than the wavelength, and a value for a range is a mean over photon energy.", "The lowest plasmon is taken as the first energy at which ε₁ rises through zero with an ε₂ under 2, or under 5 if that zero is sharp. The strongest peak of energy loss can lie far higher. Over 8 eV ε₁ often grazes zero, so the plasmon can be many eV wide, and another zero could have counted. Its energy hasn't been tested against measurement."], "values": {"unscreened_plasma_energy_of_free_electrons_eV": 1.85, "polarisation_of_plasmon_and_onset": "none, as they are those of the mean ε", "lowest_plasmon_eV": 16.48, "interband_onset_eV": null, "reflectance_percent": {"450 nm": 54, "550 nm": 56, "633 nm": 57, "650 nm": 58}, "permittivity_at_633_nm": {"ε1": 2.4, "ε2": 27}, "interband_ε2": {"0.5 eV": 62, "0.75 eV": 45, "1 eV": 34, "1.25 eV": 32, "1.5 eV": 32, "2 eV": 26, "3 eV": 17, "5 eV": 13}, "colour_CIELAB": {"L*": 80, "a*": -1, "b*": 2, "C*": 2}, "sunlight_absorbed_by_an_opaque_piece_percent": 42, "daylight_through_a_10_nm_film_percent": 17, "width_of_hyperbolic_range_eV": 0.0, "absorption_of_a_small_sphere_in_water_um2_per_um3": {"400 to 700 nm": 12, "700 to 1350 nm": 3.6}, "mean_interband_ε2_from_800_to_2500_nm": 39}, "structure": {"cell": {"a": 5.263, "c": 25.773}, "sites": [["Zr", "3a", 0, 0, 0], ["Zr", "3a", 0, 0, 0.1262], ["Zr", "3a", 0, 0, 0.5021], ["Ti", "3a", 0, 0, 0.6257], ["Al", "3a", 0, 0, 0.3132], ["Al", "3a", 0, 0, 0.8136], ["Al", "9b", 0.1665, 0.8335, 0.8974], ["Al", "9b", 0.167, 0.833, 0.3961]], "relaxed_in": "r²SCAN", "starting_structure": "a calculated one from the Alexandria database"}, "ground_state": {"method": "r²SCAN", "program": "dft", "energy_above_hull_meV_per_atom": 28, "magnetic_order": "none"}, "notes_on_the_results": {"notes": ["The mean ε₁ first rises through zero at 3.11 eV, but with an ε₂ of 16 that is too damped to count as a plasmon. The lowest zero that is sharp, or has little loss, is the plasmon at 16.48 eV.", "The mean ε₂ of the transitions between bands is already over 1 at 0.3 eV, the lowest energy that is looked at, so no onset is given. A clear window, in which it stays under 1 just above the plasmon, is looked for only where the plasmon lies under 5 eV.", "The absorption of a small sphere of it in water has no strong, clear peak between 0.5 and 5 eV, but rises to 43 μm² per μm³ by 5 eV. The sphere's plasmon needs ε₁ near −3.5 and a small ε₂.", "From 3.07 eV to 3.17 eV, ε₁ is negative for one polarisation and positive for another. But to count as hyperbolic it has to be larger in size than ε₂ in both, and no such range is 0.05 eV wide. Within that stretch it comes nearest at 3.09 eV, where ε is −0.36 + 17i across c and 0.31 + 16i along c."]}, "run_times": {"this_property": ["r²SCAN single point with independent-particle optics (12 atoms, 256 k-points, 118 bands, k·p interpolation between the k-points): 75 s on 4 vCPUs (AMD EPYC)."]}}